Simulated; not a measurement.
{"material": "Co(0001) on CaWO₄(001) (scheelite structure)", "family": "metal films on oxides and halides", "design": {"metal": "Co(0001)", "substrate": "CaWO4(001)"}, "interface": "Co(0001) on CaWO₄(001) (scheelite structure)", "metal_structure": "hcp", "model": "A clean film on a clean face, at 0 K. It is strained to a common cell with at least six of its atoms to a layer, and never to a smaller one or a multiple of that, even where the two lattices match, so it usually meets the face at many different sites. The work of adhesion is the work to part them, or twice the metal's surface energy if that is less. The contact angle follows from it by the Young–Dupré equation.", "method": "r²SCAN+rVV10 with PAW at 450 eV, in the DFT code. The learned potential PET-MAD searched for the face's reconstruction and the film's placing, and DFT relaxed the lowest that it found, with the ceramic's lower half held and the film's outer layers rigid. There is no dipole correction. Each material's crystal and surface energy, and an insulator's band edges, were calculated once beforehand, and aren't among this design's timed runs.", "check_against_measurements": {"summary": "The work of adhesion was compared with published wetting, mostly read at second hand (Harding 1970, Ogino 1973, Li 1992, Gladkikh 2015, and others). Nearly all is of liquid drops, whose works were divided by 0.78, the median ratio of the liquids' measured tensions to the calculated surface energies. On 46 pairs, changes were 0.73 J/m² off, against 0.84 for predicting none, but changes of substrate alone were no better than predicting none, and Fe, Co and Ni on silica came out about 1 J/m² too low. So the least change is supported only for a change of metal. A single contact angle, fitted to all pairs, does better, at 0.60. Pairs that reacted in the laboratory were left out, though some are allowed here, such as Ti on MgO. The angle was not scored, and the height and the barrier are unchecked. Three pairs that were found later, on Y₂O₃ and BaTiO₃, were missed by 0.4 to 0.6 J/m², and leave those figures nearly as they are. Only 16 of the listed crystals were compared, so the rest are unchecked, as are films of Sb, Bi and compounds.", "properties": {"work of adhesion": {"bar": "missed, with an error in a change of 0.73 J/m² where at most 0.45 was allowed, and 73% of signs right where 80% were needed", "least_change_taken_as_resolved": "0.8 J/m²"}}, "failed": {"a work of adhesion's change between two substrates": "an error in a change of 0.68 J/m², against a bar of 0.45 and 0.60 for predicting no change"}}, "warnings": ["The pair was screened for reactions by a potential with no spin, which can miss this metal's.", "There is no Hubbard U, and no spin unless the metal is a magnet, so electrons that pass to the oxide's cations are poorly described."], "work_of_adhesion_J_per_m2": 0.86, "work_to_part_J_per_m2": 0.86, "work_to_part_before_sides_relax_J_per_m2": 1.82, "work_to_part_by_PET_MAD_J_per_m2": 1.01, "given_back_as_sides_relax_J_per_m2": {"film": 0.12, "ceramic": 0.84}, "contact_angle_degrees": 132, "metal_surface_energy_J_per_m2": 2.55, "ceramic_surface_energy_mean_of_both_faces_J_per_m2": 0.75, "first_layer_above_highest_ceramic_atom_angstrom": 1.61, "first_layer_to_nearest_ceramic_atom": {"Co–O": {"least_angstrom": 1.97, "mean_angstrom": 2.34, "film_atoms": 15, "film_atoms_near_the_least": 11, "near_means_within_angstrom": 0.35}, "Co–Ca": {"least_angstrom": 3.02, "mean_angstrom": 3.54, "film_atoms": 15, "film_atoms_near_the_least": 5, "near_means_within_angstrom": 0.35}, "Co–W": {"least_angstrom": 2.5, "mean_angstrom": 3.22, "film_atoms": 15, "film_atoms_near_the_least": 4, "near_means_within_angstrom": 0.35}}, "in_the_top_angstrom_of_a_cell_of_the_bare_face": "2 O", "area_angstrom2": 81.6, "film_principal_strains": [0.0369, -0.0022], "angle_as_laid_between_film_shortest_in_plane_bond_and_face_shortest_repeat_degrees": 15.9, "k_mesh": [4, 3, 1], "electron_barrier_with_HSE06_edges_eV": 1.38, "ceramic_HSE06_gap_on_its_mesh_eV": 5.69, "barrier_range_over_the_middle_atoms_eV": 0.49, "barrier_definition": "The bulk's HSE06 conduction edge, lined up on the electrostatic potential at the slab's middle atoms, less the slab's r²SCAN+rVV10 Fermi level. The range is the span of those atoms' line-ups. That span is between single sites of a thin, relaxed slab, and isn't the mean's error. In 173 test designs the innermost atoms alone moved the mean by at most about 0.25 eV.", "bulk_HSE06_and_r2SCAN_edges_seconds_on_16_CPUs": 57, "crystals": ["CaWO₄ is indexed in I41/a, with a = 5.217 Å, c = 11.261 Å, as DFT relaxed it. It started from the Crystallography Open Database's entry 9009627, which PET-MAD relaxed first."], "structure_relaxed_by_PET_MAD": {"cell_angstrom": [[5.217, 5.217, 0.0], [-5.217, 10.433, 0.0], [0.0, 0.0, 28.963]], "elements": ["O", "O", "O", "O", "O", "O", "Ca", "Ca", "Ca", "W", "W", "W", "O", "O", "O", "O", "O", "O", "O", "O", "O", "O", "O", "O", "Ca", "Ca", "Ca", "W", "W", "W", "O", "O", "O", "O", "O", "O", "O", "O", "O", "O", "O", "O", "Ca", "Ca", "Ca", "W", "W", "W", "O", "O", "O", "O", "O", "O", "O", "O", "O", "O", "O", "O", "Ca", "Ca", "Ca", "W", "W", "W", "O", "O", "O", "O", "O", "O", "Co", "Co", "Co", "Co", "Co", "Co", "Co", "Co", "Co", "Co", "Co", "Co", "Co", "Co", "Co", "Co", "Co", "Co", "Co", "Co", "Co", "Co", "Co", "Co", "Co", "Co", "Co", "Co", "Co", "Co", "Co", "Co", "Co", "Co", "Co", "Co", "Co", "Co", "Co", "Co", "Co", "Co", "Co", "Co", "Co", "Co", "Co", "Co", "Co", "Co", "Co", "Co", "Co", "Co", "Co", "Co", "Co", "Co", "Co", "Co"], "positions_angstrom": [[-1.148, 11.318, 5.5], [4.069, 6.101, 5.5], [-1.148, 6.101, 5.5], [1.153, 4.341, 5.501], [1.153, 9.557, 5.501], [-4.063, 9.557, 5.501], [2.61, 2.612, 6.505], [2.61, 7.829, 6.505], [-2.606, 7.829, 6.505], [0.002, 0.004, 6.503], [0.002, 5.221, 6.503], [0.002, 10.437, 6.503], [-0.913, 14.364, 7.402], [-0.913, 3.931, 7.402], [-0.913, 9.147, 7.402], [0.915, 1.295, 7.402], [0.915, 6.512, 7.402], [0.915, 11.728, 7.402], [-1.743, 11.683, 8.287], [3.473, 6.466, 8.287], [-1.743, 6.466, 8.287], [1.745, 3.975, 8.285], [1.745, 9.191, 8.285], [-3.472, 9.191, 8.285], [0.001, 2.611, 9.237], [0.001, 7.827, 9.237], [0.001, 13.044, 9.237], [-2.607, 10.436, 9.245], [2.61, 5.219, 9.245], [-2.607, 5.219, 9.245], [3.867, 4.403, 10.221], [-1.349, 4.403, 10.221], [-1.349, 9.62, 10.221], [-3.867, 11.247, 10.221], [1.349, 6.03, 10.221], [1.349, 11.247, 10.221], [1.305, 3.418, 11.184], [1.288, 8.637, 11.15], [-3.93, 8.648, 11.163], [-1.294, 12.216, 11.155], [3.937, 7.008, 11.144], [-1.308, 7.02, 11.173], [0.015, 0.021, 12.109], [0.008, 5.226, 12.11], [-0.021, 10.414, 12.119], [2.63, 2.606, 12.069], [2.618, 7.827, 12.03], [-2.627, 7.829, 12.068], [-3.339, 11.77, 13.07], [1.874, 6.546, 13.018], [1.782, 11.787, 13.038], [3.44, 3.865, 13.037], [-1.82, 3.884, 13.003], [-1.887, 9.11, 13.063], [0.796, 3.861, 14.287], [0.707, 9.126, 14.226], [-4.469, 9.035, 14.419], [-0.731, 11.736, 14.341], [4.592, 6.466, 14.317], [-0.809, 6.595, 14.19], [-2.638, 10.426, 14.879], [2.697, 5.175, 14.816], [-2.667, 5.243, 14.781], [-0.08, 2.668, 15.289], [0.043, 7.781, 15.223], [-0.033, 12.987, 15.41], [1.384, 1.667, 16.235], [1.538, 6.868, 15.721], [1.482, 12.06, 16.194], [-1.627, 13.806, 16.039], [-1.659, 3.475, 15.704], [-1.371, 8.784, 16.078], [3.92, 21.901, 17.747], [0.478, 18.413, 17.636], [-1.906, 19.144, 17.581], [2.172, 20.212, 17.773], [-0.205, 20.863, 17.69], [-2.68, 21.593, 17.682], [1.507, 22.582, 17.59], [-0.909, 23.304, 17.581], [-3.437, 23.986, 17.659], [0.876, 25.022, 17.733], [-1.554, 25.637, 17.618], [-4.103, 26.399, 17.613], [0.176, 27.384, 17.642], [-2.267, 28.13, 17.436], [-0.597, 29.957, 17.602], [0.158, 17.008, 19.584], [1.914, 18.725, 19.571], [-0.52, 19.42, 19.52], [3.622, 20.49, 19.598], [1.183, 21.218, 19.551], [-1.261, 21.919, 19.512], [2.889, 22.975, 19.532], [0.47, 23.616, 19.55], [-1.992, 24.337, 19.571], [2.278, 25.372, 19.533], [-0.243, 26.064, 19.552], [-2.618, 26.765, 19.458], [-3.693, 22.589, 19.612], [-0.928, 28.472, 19.503], [-4.4, 25.034, 19.489], [3.953, 21.901, 21.46], [0.475, 18.423, 21.46], [-1.959, 19.119, 21.46], [2.214, 20.162, 21.46], [-0.22, 20.858, 21.46], [-2.655, 21.553, 21.46], [1.519, 22.597, 21.46], [-0.916, 23.292, 21.46], [-3.35, 23.988, 21.46], [0.823, 25.031, 21.46], [-1.611, 25.727, 21.46], [-4.046, 26.422, 21.46], [0.128, 27.465, 21.46], [-2.307, 28.161, 21.46], [-0.568, 29.9, 21.46], [0.128, 17.032, 23.464], [1.866, 18.771, 23.464], [-0.568, 19.467, 23.464], [3.605, 20.51, 23.464], [1.171, 21.206, 23.464], [-1.263, 21.901, 23.464], [2.91, 22.944, 23.464], [0.475, 23.64, 23.464], [-1.959, 24.336, 23.464], [2.214, 25.379, 23.464], [-0.22, 26.074, 23.464], [-2.654, 26.77, 23.464], [-3.698, 22.597, 23.464], [-0.916, 28.509, 23.464], [-4.393, 25.031, 23.464]]}, "structure_relaxed_by_DFT": {"cell_angstrom": [[5.217, 5.217, 0.0], [-5.217, 10.433, 0.0], [0.0, 0.0, 28.963]], "elements": ["O", "O", "O", "O", "O", "O", "Ca", "Ca", "Ca", "W", "W", "W", "O", "O", "O", "O", "O", "O", "O", "O", "O", "O", "O", "O", "Ca", "Ca", "Ca", "W", "W", "W", "O", "O", "O", "O", "O", "O", "O", "O", "O", "O", "O", "O", "Ca", "Ca", "Ca", "W", "W", "W", "O", "O", "O", "O", "O", "O", "O", "O", "O", "O", "O", "O", "Ca", "Ca", "Ca", "W", "W", "W", "O", "O", "O", "O", "O", "O", "Co", "Co", "Co", "Co", "Co", "Co", "Co", "Co", "Co", "Co", "Co", "Co", "Co", "Co", "Co", "Co", "Co", "Co", "Co", "Co", "Co", "Co", "Co", "Co", "Co", "Co", "Co", "Co", "Co", "Co", "Co", "Co", "Co", "Co", "Co", "Co", "Co", "Co", "Co", "Co", "Co", "Co", "Co", "Co", "Co", "Co", "Co", "Co", "Co", "Co", "Co", "Co", "Co", "Co", "Co", "Co", "Co", "Co", "Co", "Co"], "positions_angstrom": [[-1.148, 11.318, 5.5], [4.069, 6.101, 5.5], [-1.148, 6.101, 5.5], [1.153, 4.341, 5.501], [1.153, 9.557, 5.501], [-4.063, 9.557, 5.501], [2.61, 2.612, 6.505], [2.61, 7.829, 6.505], [-2.606, 7.829, 6.505], [0.002, 0.004, 6.503], [0.002, 5.221, 6.503], [0.002, 10.437, 6.503], [-0.913, 14.364, 7.402], [-0.913, 3.931, 7.402], [-0.913, 9.147, 7.402], [0.915, 1.295, 7.402], [0.915, 6.512, 7.402], [0.915, 11.728, 7.402], [-1.743, 11.683, 8.287], [3.473, 6.466, 8.287], [-1.743, 6.466, 8.287], [1.745, 3.975, 8.285], [1.745, 9.191, 8.285], [-3.472, 9.191, 8.285], [0.001, 2.611, 9.237], [0.001, 7.827, 9.237], [0.001, 13.044, 9.237], [-2.607, 10.436, 9.245], [2.61, 5.219, 9.245], [-2.607, 5.219, 9.245], [3.867, 4.403, 10.221], [-1.349, 4.403, 10.221], [-1.349, 9.62, 10.221], [-3.867, 11.247, 10.221], [1.349, 6.03, 10.221], [1.349, 11.247, 10.221], [1.307, 3.438, 11.096], [1.278, 8.654, 11.07], [-3.913, 8.65, 11.1], [-1.316, 12.211, 11.095], [3.919, 6.987, 11.072], [-1.335, 7.001, 11.106], [0.006, 0.004, 12.14], [-0.018, 5.217, 12.125], [-0.041, 10.416, 12.132], [2.607, 2.613, 12.011], [2.593, 7.814, 11.954], [-2.637, 7.811, 12.032], [-3.382, 11.789, 13.008], [1.83, 6.556, 12.947], [1.748, 11.776, 12.992], [3.406, 3.87, 12.984], [-1.864, 3.865, 12.938], [-1.883, 9.094, 13.011], [0.767, 3.898, 14.129], [0.634, 9.164, 14.222], [-4.46, 9.056, 14.202], [-0.771, 11.739, 14.195], [4.532, 6.443, 14.22], [-0.894, 6.571, 14.068], [-2.658, 10.445, 14.801], [2.627, 5.215, 14.748], [-2.699, 5.21, 14.73], [-0.066, 2.663, 15.132], [-0.084, 7.779, 15.126], [-0.026, 13.014, 15.21], [1.402, 1.69, 15.986], [1.416, 6.889, 15.608], [1.45, 12.11, 16.002], [-1.549, 13.881, 15.842], [-1.628, 3.451, 15.58], [-1.533, 8.758, 15.96], [3.981, 21.907, 17.765], [0.572, 18.393, 17.551], [-1.861, 19.128, 17.554], [2.237, 20.17, 17.782], [-0.177, 20.87, 17.688], [-2.59, 21.574, 17.663], [1.568, 22.584, 17.569], [-0.857, 23.294, 17.557], [-3.331, 24.037, 17.508], [0.932, 25.032, 17.745], [-1.458, 25.718, 17.624], [-3.99, 26.456, 17.633], [0.175, 27.399, 17.609], [-2.246, 28.189, 17.372], [-0.548, 29.941, 17.594], [0.224, 16.998, 19.577], [1.979, 18.696, 19.557], [-0.466, 19.413, 19.542], [3.715, 20.467, 19.609], [1.267, 21.192, 19.586], [-1.173, 21.895, 19.555], [2.97, 22.944, 19.554], [0.554, 23.594, 19.547], [-1.884, 24.301, 19.529], [2.341, 25.348, 19.564], [-0.132, 26.047, 19.603], [-2.538, 26.738, 19.509], [-3.616, 22.592, 19.542], [-0.831, 28.47, 19.504], [-4.293, 24.996, 19.523], [3.997, 21.923, 21.582], [0.519, 18.445, 21.582], [-1.915, 19.141, 21.582], [2.258, 20.184, 21.582], [-0.176, 20.879, 21.582], [-2.611, 21.575, 21.582], [1.562, 22.618, 21.582], [-0.872, 23.314, 21.582], [-3.306, 24.009, 21.582], [0.867, 25.053, 21.582], [-1.568, 25.748, 21.582], [-4.002, 26.444, 21.582], [0.171, 27.487, 21.582], [-2.263, 28.183, 21.582], [-0.524, 29.921, 21.582], [0.171, 17.054, 23.585], [1.91, 18.793, 23.585], [-0.524, 19.488, 23.585], [3.649, 20.532, 23.585], [1.215, 21.227, 23.585], [-1.22, 21.923, 23.585], [2.954, 22.966, 23.585], [0.519, 23.662, 23.585], [-1.915, 24.357, 23.585], [2.258, 25.4, 23.585], [-0.176, 26.096, 23.585], [-2.611, 26.792, 23.585], [-3.654, 22.618, 23.585], [-0.872, 28.53, 23.585], [-4.35, 25.053, 23.585]]}, "run_times": ["search of a film's placings with PET-MAD (132 atoms): 219 s on 16 vCPUs (AMD EPYC).", "r²SCAN+rVV10 relaxation of a slab (132 atoms): 1,794 s on 60 vCPUs (Intel Xeon).", "r²SCAN+rVV10 relaxation of a slab, 4 runs (60 to 72 atoms): 76 to 979 s each on 16 vCPUs (AMD EPYC, Intel Xeon).", "r²SCAN+rVV10 levels of a slab (132 atoms): 187 s on 60 vCPUs (AMD EPYC)."]}